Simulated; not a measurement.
{"formula": "LaEu3V4O16", "space_group": "C222", "property": "band gap", "method": {"name": "HSE06, without phonons or spin–orbit coupling", "program": "dft", "known_error": "We have no test on trivalent europium, whose empty 4f level may set the gap, and in our tests on three chalcogenides of divalent europium, whose gaps start from 4f levels, HSE06 was 1 to 1.5 eV narrower than the measured gap."}, "notes": ["Whether the gap is direct is left open, since the calculated cell is nearly 2 copies of a smaller one, whose bands it folds together.", "HSE06 with spin–orbit coupling isn't set up here for magnets.", "Spin–orbit coupling, which is left out, splits a partly filled f shell, and may change this gap markedly.", "The remaining notes are on the crystal's structure and ground state.", "r²SCAN puts Eu's filled 4f levels too high, which narrows the gap of a compound of divalent Eu or closes it, and its volume can be 5% too small. It also binds trivalent Eu too weakly, by about 0.6 eV for each Eu atom beyond its usual error, in our test against measurement.", "r²SCAN can choose the wrong magnetic order, or give one to a crystal that really has none."], "caution": "The crystal's structure or ground state is in some doubt; see the notes after the results.", "structure": {"cell": {"a": 6.409, "b": 10.3, "c": 10.356}, "sites": [["La", "2a", 0, 0, 0], ["Eu", "2c", 0.5, 0, 0.5], ["Eu", "4k", 0.25, 0.25, 0.2532], ["V", "2b", 0, 0.5, 0], ["V", "2d", 0, 0, 0.5], ["V", "4k", 0.25, 0.25, 0.7429], ["O", "8l", 0.0788, 0.1608, 0.8325], ["O", "8l", 0.078, 0.3412, 0.655], ["O", "8l", 0.1664, 0.408, 0.091], ["O", "8l", 0.1702, 0.0901, 0.4096]], "relaxed_in": "r²SCAN", "starting_structure": "a guess, made by putting other elements into another crystal's structure, and relaxing or resizing it with learned potentials"}, "values": {"band_gap_eV": 3.34, "gap_type": null, "least_direct_gap_eV": null, "band_gap_with_spin_orbit_eV": null}, "ground_state": {"method": "r²SCAN", "program": "dft", "energy_above_hull_meV_per_atom": 4, "band_gap_eV": 0.54, "magnetic_order": "ferromagnetic", "kind_of_order_is_decided_in_this_method": false}, "notes_on_the_results": {"notes": ["The remaining notes are on the crystal's structure and ground state.", "Its Eu has a moment of about 6 μB, which marks it as trivalent, or nearly so. The real trivalent ion has no moment in its ground state, since its orbital moment, which is left out here, cancels its spin. r²SCAN also puts its one empty majority-spin 4f level at or just above the Fermi level, which closes any real gap or makes it far too narrow.", "The magnetic order is undecided, since the lowest states are too close to rank with confidence."]}, "run_times": {"this_property": ["HSE06 single point with band energies (24 atoms, 24 k-points, bands at 7 k-points, spin-polarised): 2.0 min on 16 vCPUs (Intel Xeon)."]}}